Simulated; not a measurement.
{"subject": "a clean grain boundary", "material": "Mo (bcc)", "boundary": "Σ11 (332)[1-10] symmetric tilt boundary", "method": "Plane-wave PAW DFT in our DFT code, at 0 K, without vibrations or spin–orbit coupling. The cell is a periodic bicrystal of 38 atoms, with two equivalent boundaries about 13 Å apart. r²SCAN relaxed its atoms (to 0.01 eV/Å, from a shaken start in place of the program's test for saddles) and its third vector, with the other two held at r²SCAN's bulk lattice. The boundary's energy is the bicrystal's excess over the perfect crystal, on the same k-points in the plane. The work of separation is the energy to part one boundary into two faces in the same repeat, so it has no plastic work and no larger reconstruction. The faces are as the cut leaves them, and may keep part of the boundary. r²SCAN relaxed the faces on a coarser mesh, and their energy is on the bicrystal's. The values in PBEsol and RPBE are single points on r²SCAN's structures, scaled evenly to each method's own bulk volume. The bicrystal's mesh has 140 k-points, a Gaussian smearing of 0.15 eV is extrapolated to none, and the smooth cutoff's middle is 450 eV in r²SCAN, 450 eV in PBEsol and 450 eV in RPBE. The search for lower electronic states was on for these energies.", "search": "Potentials only proposed the structures. 5,443 trials, many with annealing, varied the grains' slide and the boundary's number of atoms, in repeats of up to 4 coincidence cells. Most ran on the learned potential NEP89, and the learned potential PET-MAD ranked the best. The first two searches, which were independent, ended on the same energy. r²SCAN relaxed 3 candidates, and this is the lowest that ended soundly, or the simplest within 0.003 J/m² plus 0.7% of it. The cut is the weakest that the potential found among 21 flat and wavy ones.", "lab_check": "This sort missed its lab check, of clean boundaries in metals. The median of three of our higher-energy boundaries stood for a polycrystal. The energies were measured hot, and ours are at 0 K. Works of separation are unchecked.", "our_tests": "These are of samples from all our crystals. Of 62 boundaries searched again, about three times as long and from other seeds, 4 fell by 3 to 5% in energy and no other by over 1%. In 30, grains 1.7 times as thick changed the energy by 1.3% on average (at most 6.5%), and the excess volume by 0.03 Å (10% of its mean). Relaxing 13 again, with no symmetry and the program's own tolerances and test for saddles, left 12 within 0.5%, while one grain of the other transformed. On six, VASP's r²SCAN was within 3% of our DFT code's in the work of separation, and in the energy within 4%, or 0.003 J/m² for a twin of 0.02.", "geometry": {"relation": "The upper grain is the lower one turned by 180° about the boundary's normal.", "disorientation_deg": 50.5, "lower_grain's_directions": {"x": "[1-10]", "y": "[11-3]"}, "r²SCAN_lattice_constants_A": [3.151, 3.151, 3.151], "in_series": ["symmetric tilt about [1-10], at 129.5° (the tilt angle, which is 0° on (001))", "the misorientation of the (113) twin, on other planes through [1-10], at 90.0° (the plane's inclination to (113))"]}, "boundary_energy_J_m2": {"r²SCAN": 1.934, "PBEsol": 1.866, "RPBE": 1.713}, "work_of_separation_J_m2": {"r²SCAN": 4.58, "PBEsol": 4.91, "RPBE": 3.97}, "agreement": "The methods agree on the sign of the boundary's energy, and span 11% of r²SCAN's value. The methods agree on the sign of the work of separation, and span 21% of r²SCAN's value.", "r²SCAN_form": {"about": "A bond joins atoms within 3.8 Å. An atom is disturbed if its nearest shells, of twelve or more atoms, lie, as a root mean square, over a tenth of the shortest bond from their places in either grain. A hole's radius is the distance from its middle to the nearest nucleus. Counts are for one boundary.", "excess_volume_A3_per_A2": 0.22, "repeat_in_coincidence_cells": 1, "repeat's_area_A2": 23.3, "the_boundary's_plane_is": "a glide plane", "disturbed_atoms_per_nm2": 25.8, "net_bonds_missing_per_nm2": 0.0, "bonds_cut_in_separation_per_nm2": 68.7, "shortest_distances_A": {"bicrystal": {"Mo–Mo": 2.53}, "bulk": {"Mo–Mo": 2.73}}, "roomiest_hole's_radius_A": {"bicrystal": 2.0, "bulk": 1.76}}, "r²SCAN_sites": {"about": "The 4 most disturbed of the boundary's unlike sites, and then the bulk's.", "columns": ["element", "height_over_the_boundary_A", "in_each_repeat", "bonds", "shortest_bond_A", "mean_bond_A", "voronoi_volume_A3", "bader_charge_e"], "rows": [["Mo", 0.65, 2, 12, 2.53, 2.84, 15.6, -0.12], ["Mo", 0.96, 2, 16, 2.66, 3.11, 17.8, 0.08], ["Mo", 1.87, 2, 14, 2.53, 2.97, 15.5, -0.07], ["Mo", 2.46, 2, 14, 2.71, 2.95, 16.5, 0.05], ["Mo", "bulk", null, 14, 2.73, 2.91, 15.6, 0.0]]}, "r²SCAN_other_forms": [{"repeat_in_coincidence_cells": 2, "boundary_energy_J_m2": 1.949, "excess_volume_A3_per_A2": 0.22}], "r²SCAN_structure": {"about": "The relaxed bicrystal, in Cartesian Å. One boundary lies at z = 12.98, and the other at about 0.", "cell": [[4.456, 0.0, 0.0], [0.0, 5.225, 0.0], [0.0, 0.0, 25.967]], "atoms": ["Mo 0.00 1.10 0.65", "Mo 2.23 4.91 0.96", "Mo 0.00 3.46 1.87", "Mo 2.23 2.03 2.46", "Mo 0.00 0.59 3.15", "Mo 2.23 4.40 3.79", "Mo 0.00 2.97 4.49", "Mo 2.23 1.55 5.14", "Mo 0.00 0.12 5.82", "Mo 2.23 3.92 6.49", "Mo 0.00 2.49 7.16", "Mo 2.23 1.06 7.84", "Mo 0.00 4.87 8.49", "Mo 2.23 3.44 9.20", "Mo 0.00 2.03 9.84", "Mo 2.23 0.58 10.53", "Mo 0.00 4.38 11.12", "Mo 2.23 2.93 12.02", "Mo 0.00 1.51 12.33", "Mo 0.00 4.13 13.64", "Mo 2.23 0.31 13.94", "Mo 0.00 1.76 14.85", "Mo 2.23 3.19 15.44", "Mo 0.00 4.64 16.13", "Mo 2.23 0.82 16.77", "Mo 0.00 2.25 17.48", "Mo 2.23 3.68 18.12", "Mo 0.00 5.11 18.80", "Mo 2.23 1.31 19.48", "Mo 0.00 2.73 20.15", "Mo 2.23 4.16 20.83", "Mo 0.00 0.36 21.47", "Mo 2.23 1.79 22.18", "Mo 0.00 3.20 22.82", "Mo 2.23 4.64 23.51", "Mo 0.00 0.85 24.10", "Mo 2.23 2.30 25.01", "Mo 0.00 3.71 25.31"]}, "run_times": ["search for the boundary's low forms, on the learned potential NEP89 (in LAMMPS) and the learned potential PET-MAD, 2 runs: 886 to 1,300 s each on 16 vCPUs (AMD EPYC).", "r²SCAN relaxation of the bulk, in our DFT code (1 atoms): 12 s on 16 vCPUs (AMD EPYC).", "r²SCAN relaxation of one form of the boundary, with single points of it and of the perfect crystal, in our DFT code, 3 runs (38 to 76 atoms): 101 to 199 s each on 16 vCPUs (AMD EPYC).", "search for the boundary's lowest vacancy and self-interstitial, on the search's potentials (152 atoms): 74 s on 16 vCPUs (AMD EPYC).", "r²SCAN relaxation of the boundary's supercell, in our DFT code, 2 runs (152 atoms): 54 to 209 s each on 16 vCPUs (AMD EPYC).", "search for the weakest cut, on the learned potential PET-MAD (38 atoms): 55 s on 16 vCPUs (AMD EPYC).", "r²SCAN relaxation and single point of the cleaved cell, in our DFT code (38 atoms): 288 s on 16 vCPUs (AMD EPYC).", "r²SCAN single points of the bicrystal and the perfect crystal, in our DFT code, 2 runs (38 to 76 atoms): 211 to 791 s each on 16 vCPUs (AMD EPYC).", "PBEsol relaxation of the bulk, in our DFT code (1 atoms): 13 s on 16 vCPUs (AMD EPYC).", "PBEsol single points of the bicrystal and the perfect crystal, in our DFT code (38 atoms): 89 s on 16 vCPUs (AMD EPYC).", "PBEsol single point of the cleaved cell, in our DFT code (38 atoms): 120 s on 16 vCPUs (AMD EPYC).", "RPBE relaxation of the bulk, in our DFT code (1 atoms): 13 s on 16 vCPUs (AMD EPYC).", "RPBE single points of the bicrystal and the perfect crystal, in our DFT code (38 atoms): 106 s on 16 vCPUs (AMD EPYC).", "RPBE single point of the cleaved cell, in our DFT code (38 atoms): 115 s on 16 vCPUs (AMD EPYC)."]}